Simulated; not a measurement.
{"material": "amorphous Al₅₅Si₄₅ oxynitride with 6% N", "nominal_atomic_percent": {"Al": 20.56, "N": 3.76, "O": 58.86, "Si": 16.82}, "how_its_cells_were_made": "The learned potential PET-MAD-S 1.6 cooled 6 melts of about 101 atoms (starting temperature 3600 to 4200 K) at 80 to 92 K/ps, with its pressure corrected to DFT's, to 45% of their starting temperature, and then to 300 K in a few ps. VASP, in r²SCAN+rVV10 without spin, then relaxed each glass's atoms and volume at 0 K. Springs kept the hot anions from pairing. So fast a quench leaves more disorder than a real glass has, and the composition may really crystallise or unmix.", "cell": "Number 3 of 6. One cell's values scatter about the glass's.", "atoms_in_the_cell": {"Al": 20, "N": 4, "O": 58, "Si": 17}, "structure": {"method": "A learned potential's quench, last relaxed in r²SCAN+rVV10 by our DFT code.", "cubic_cell_side_angstrom": 10.753, "positions_angstrom": {"Al": [[6.83, 5.44, 2.07], [7.12, 9.58, 10.2], [7.06, 1.5, 8.33], [3.92, 7.3, 4.15], [0.05, 7.71, 2.54], [9.71, 4.32, 9.57], [8.69, 8.83, 7.04], [1.85, 5.81, 2.27], [8.52, 1.43, 10.52], [3.24, 7.24, 8.7], [6.99, 6.35, 4.43], [0.52, 4.09, 6.76], [7.37, 0.72, 2.95], [0.33, 1.83, 5.21], [2.16, 1.69, 8.12], [8.77, 5.69, 7.0], [4.49, 4.55, 2.79], [6.43, 7.32, 8.74], [10.19, 5.23, 4.52], [1.39, 8.38, 0.01]], "N": [[6.11, 4.85, 3.8], [3.46, 5.67, 9.67], [7.22, 7.14, 2.82], [5.31, 4.76, 1.21]], "O": [[3.41, 0.63, 2.98], [1.5, 1.82, 0.51], [4.32, 9.95, 1.02], [4.77, 7.38, 7.75], [3.39, 5.91, 3.14], [10.48, 0.73, 6.51], [5.58, 8.87, 9.67], [3.93, 8.79, 3.35], [1.25, 2.55, 6.91], [9.87, 0.48, 0.15], [0.03, 8.0, 9.8], [0.3, 6.02, 3.21], [2.93, 2.98, 8.99], [3.01, 8.48, 9.94], [1.44, 7.34, 1.45], [0.73, 0.77, 8.98], [10.47, 3.14, 1.86], [4.58, 4.5, 7.53], [9.03, 9.29, 5.46], [7.18, 9.34, 1.1], [5.53, 7.26, 5.16], [9.13, 5.89, 9.92], [7.12, 0.55, 9.88], [4.62, 9.52, 6.19], [6.14, 6.07, 9.85], [1.37, 10.0, 0.51], [6.93, 8.34, 7.16], [8.91, 1.65, 8.54], [8.31, 4.51, 2.18], [6.66, 3.15, 8.58], [8.6, 5.84, 5.21], [0.39, 5.87, 5.96], [0.14, 8.94, 3.72], [7.95, 8.14, 9.53], [9.32, 7.25, 7.67], [7.06, 2.12, 3.96], [1.84, 7.5, 7.73], [10.12, 0.78, 4.08], [5.88, 10.63, 3.05], [4.56, 7.27, 0.78], [2.09, 4.23, 1.62], [9.3, 9.92, 8.23], [6.05, 0.61, 7.29], [7.05, 5.58, 7.44], [3.34, 0.48, 7.77], [2.81, 6.93, 5.42], [2.1, 4.99, 7.36], [9.8, 4.43, 7.77], [4.43, 3.02, 3.8], [4.24, 1.22, 5.45], [8.41, 9.91, 3.13], [8.75, 3.22, 10.62], [0.52, 4.03, 10.22], [8.09, 1.73, 1.61], [1.89, 2.12, 4.42], [6.34, 3.41, 6.04], [10.46, 3.61, 5.16], [9.42, 8.01, 1.58]], "Si": [[8.0, 8.49, 2.17], [4.83, 5.8, 10.75], [9.75, 9.98, 4.19], [4.41, 8.7, 0.07], [3.28, 4.45, 8.51], [3.39, 1.7, 4.17], [6.11, 3.28, 4.45], [1.8, 6.47, 6.53], [5.42, 8.2, 6.49], [4.42, 10.15, 2.65], [6.15, 4.17, 7.46], [1.0, 3.32, 0.84], [8.89, 3.2, 1.54], [0.69, 0.54, 10.71], [4.56, 0.32, 6.74], [9.41, 7.36, 9.39], [10.05, 0.57, 8.0]]}}, "density": {"method": "The volume that VASP's r²SCAN+rVV10 gave after the learned potential's quench.", "known_error": "It was 4% from the measured density (root mean square) in 45 oxide glasses and dense films.", "g_per_cm3": 2.67}, "thermal_conductivity": {"method": "Calculated by the harmonic theory of Allen and Feldman, in r²SCAN+rVV10 without spin, by our plane-wave PAW DFT code. That relaxed the cell's atoms again at its volume, to 0.003 eV/Å, and found its force constants by perturbation theory, at 500 eV and Γ. They were interpolated to 4×4×4 wavevectors, with the long-ranged forces of the Born charges. A mode's diffusivity sums its couplings to the others by the heat flux, and we gave that sum's delta function a Gaussian's standard deviation of 1.5 meV, which is four spacings of the lower half of the modes. The modes have Bose–Einstein statistics, and the structure is frozen at every temperature. Anharmonicity, the long free paths of sound waves, any electrons' heat and a film's interfaces are left out.", "known_error": "It usually reads low, and it failed its check on films. For about 55 bulk oxide glasses at room temperature, it gave a median 0.8 of the measured value, and 0.65 to 1.1 for eight in ten. About a quarter of those were measured as diffusivities, which we multiplied by our own heat capacities. For 19 oxide and nitride films the median was 0.8 too, but that range was 0.5 to 1.6, and it predicted the changes between one laboratory's films no better than assuming none. In–Zn and In–Ga–Zn oxides read 0.45 to 0.75, and no oxide of Hf or Zr could be checked. Other temperatures are nearly unchecked, and the cold values can be much lower still, as Si₃N₄'s was at 100 K.", "at_300_k_w_per_m_k": 1.04, "along_x_y_and_z_at_300_k_w_per_m_k": [0.991, 1.16, 0.983], "by_temperature_w_per_m_k": {"100 K": 0.455, "150 K": 0.673, "200 K": 0.835, "250 K": 0.954, "300 K": 1.04, "400 K": 1.16, "500 K": 1.23, "600 K": 1.28}}, "dielectric_response": {"method": "Perturbation theory in r²SCAN+rVV10 by our DFT code, on a shifted 2×2×2 mesh, with the ions' part from the harmonic modes at Γ. One soft mode can dominate that part in a cell.", "known_error": "These weren't themselves checked against measurements. In 356 oxide cells both constants were a median 2% above those of a method in VASP, whose static constant erred by about 25% against measured oxides. That one was 1.6 to 1.8 times too high for five of nine films with much La or Zr, and only 0.4 to 0.6 of the four highest measured constants, those of Nb₂O₅, SrTa₂O₆, LaLuO₃ and a bismuth borate.", "electronic_dielectric_constant": 2.56, "static_dielectric_constant": 5.97, "mean_born_charges_e": {"Al": 2.72, "N": -2.03, "O": -1.72, "Si": 3.15}}, "run_times": ["r²SCAN+rVV10 relaxation, perturbation theory with a field and Allen–Feldman sums in our DFT code (99 atoms): 347 s on 16 vCPUs (AMD EPYC)."]}